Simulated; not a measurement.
{"formula": "YP5", "space_group": "P2_1/m", "property": "effective masses", "method": {"name": "r²SCAN without spin–orbit coupling or phonons, as the bare bands' conductivity masses, averaged over each edge's carriers at 300 K", "program": "The DFT code and BoltzTraP2 26.3.1"}, "notes": ["A carrier's mass is the harmonic mean over directions.", "The distance to the next band is the least at one k-point, among the states within 0.1 eV of the edge.", "Coordinates of k are in the reciprocal axes of the conventional cell."], "caution": "Some of these results are doubtful; see the notes after them.", "structure": {"cell": {"a": 4.97, "b": 9.419, "c": 5.367, "beta": 102.24}, "sites": [["Y", "2e", 0.0031, 0.25, 0.3476], ["P", "2e", 0.2811, 0.25, 0.8938], ["P", "4f", 0.288, 0.5287, 0.4035], ["P", "4f", 0.3846, 0.5919, 0.0456]], "relaxed_in": "r²SCAN", "starting_structure": "a calculated one from the Materials Project"}, "values": {"electron_mass_mₑ": 0.49, "electron_masses_by_direction_mₑ": {"at 19° from the normal to the bc plane": 0.34, "at 19° from c": 0.45, "along b": 1.1}, "electron_density_of_states_mass_mₑ": 0.71, "effective_density_of_conduction_states_at_300_K_per_cm3": 1.5e+19, "conduction_bottom_at": "near k = (0, 0.08, 0.5)", "distance_to_the_next_conduction_band_eV": 0.74, "hole_mass_mₑ": 0.77, "hole_masses_by_direction_mₑ": {"at 14° from a": 0.55, "along b": 0.72, "at 14° from the normal to the ab plane": 1.5}, "hole_density_of_states_mass_mₑ": 0.77, "effective_density_of_valence_states_at_300_K_per_cm3": 1.7e+19, "valence_top_at": "zone-boundary point k = (0.5, 0, 0)", "distance_to_the_next_valence_band_eV": 0.2}, "ground_state": {"method": "r²SCAN", "program": "dft", "energy_above_hull_meV_per_atom": 0, "magnetic_order": "none"}, "notes_on_the_results": {"notes": ["The gap of these bands, 0.33 eV, is well under HSE06's with spin–orbit coupling, 0.70, so their edges may be other states than the real ones, or have other shapes.", "The remaining notes are on the crystal's structure and ground state.", "In r²SCAN, a gap as narrow as this crystal's is often half the real one, or less."], "on_the_method": {"known_error": "These bands' gap is far from HSE06's, which our tests don't cover, and a light band's mass can then be off by a factor of two or more."}}, "run_times": {"this_property": ["r²SCAN single point with band energies, 6 runs (12 atoms, 108 k-points): from 4 s (bands at 76 k-points) to 12 s (bands at 320 k-points) on 16 vCPUs (AMD EPYC), summing to 47 s.", "BoltzTraP2, band interpolation and Boltzmann transport (12 atoms, 3 bands, 657 irreducible k-points): 25 s on 4 vCPUs (Intel Xeon).", "Together these used 14 vCPU-minutes."]}}